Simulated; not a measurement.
{"formula": "EuAu5", "space_group": "P6/mmm", "property": "Mössbauer parameters", "of": {"nucleus": "197Au"}, "method": {"name": "r²SCAN", "program": "dft", "known_error": "Those of linear gold(I) were 11 to 38% too small, and those of square-planar gold(III) up to 1.9 mm/s off, most of all where the measured one is near zero. These runs use the DFT code's usual PAW data, as the ground state did."}, "notes": ["The hyperfine field rests on the calculated magnetic order, leaves out its orbital and dipolar parts, which can be as large, and isn't given as a value. It has hardly been tested at this nucleus, and may be several times off.", "Spin–orbit coupling is left out, which can move the gradients at and beside Eu and Au. In our tests it moved some heavy elements' by next to nothing, and Bi's in Bi₂Se₃ by over half.", "The gradients are those of the magnetic state, whose order, uneven filling of the orbitals or slight distortion can give a site a gradient or an asymmetry that the structure's symmetry forbids.", "The remaining notes are on the crystal's structure and ground state.", "r²SCAN puts Eu's filled 4f levels too high, which narrows the gap of a compound of divalent Eu or closes it, and its volume can be 5% too small.", "r²SCAN can choose the wrong magnetic order in a metal."], "caution": "The crystal's structure or ground state is in some doubt; see the notes after the results.", "values": {"sites": {"Au1": {"isomer_shift_mm_per_s": null, "quadrupole_splitting_mm_per_s": -2.45, "Vzz_1e21_V_per_m2": -23.1, "asymmetry": 0, "Vzz_axis": "along c", "contact_hyperfine_field_T": null}, "Au2": {"isomer_shift_mm_per_s": null, "quadrupole_splitting_mm_per_s": 2.59, "Vzz_1e21_V_per_m2": 22.5, "asymmetry": 0.73, "Vzz_axis": "at right angles to c", "contact_hyperfine_field_T": null}}}, "structure": {"cell": {"a": 5.6, "c": 4.642}, "sites": [["Eu", "1a", 0, 0, 0], ["Au", "2c", "1/3", "2/3", 0], ["Au", "3g", 0.5, 0, 0.5]], "relaxed_in": "r²SCAN", "starting_structure": "a measured one from the Crystallography Open Database"}, "ground_state": {"method": "r²SCAN", "program": "dft", "energy_above_hull_meV_per_atom": 4, "magnetic_order": "ferromagnetic"}, "notes_on_the_results": {"notes": ["The parameters are for atoms at rest. Velocities are for the γ ray of 77.3 keV. The splitting has the sign of eQVzz, for the ground level's tabulated quadrupole moment Q of +547 mb (Stone, IAEA, INDC(NDS)-0833, 2021). A site's number counts its element's sites in the structure's order.", "At Au1 the isomer shift comes out as +2.13 mm/s.", "At Au1 the calculation gives a contact hyperfine field of −11.2 T, counted as positive along the crystal's net spin moment.", "At Au2 the isomer shift comes out as +1.00 mm/s.", "At Au2 the calculation gives a contact hyperfine field of −9.9 T, counted as positive along the crystal's net spin moment.", "By Löwdin's projections in the DFT code, Au1's d orbitals hold 9.72 electrons, and dxy + dx²−y² − (dxz + dyz)/2 − dz² is +0.03, with z along the axis of Vzz; Au2's d orbitals hold 9.72 electrons, and dxy + dx²−y² − (dxz + dyz)/2 − dz² is −0.02, with z along the axis of Vzz. These counts move charge from anions to cations, so they compare only between sites with like neighbours, and to about 0.03 electron. A positive imbalance makes Vzz more positive, but uneven p orbitals, which aren't counted, often outweigh it.", "The isomer shift is against a source in Pt, from the density at the nucleus by a straight line that is fitted to the measured shifts of 12 sites. It misses those by nearly a fifth of their range, so the shift isn't given as a value.", "The remaining notes are on the crystal's structure and ground state.", "Spin–orbit coupling takes the ground state's density of states at the Fermi level from 0.41 to 0.57 per eV per atom. So large a change may come from a sharp peak, and is then unreliable."]}, "run_times": {"this_property": ["r²SCAN single point with electric field gradients (6 atoms, 4,050 k-points, spin-polarised): 98 s on 4 vCPUs (Intel Xeon).", "r²SCAN single point with electric field gradients on a coarser k-mesh as a check (6 atoms, 2,016 k-points, spin-polarised): 3.0 min on 4 vCPUs (Intel Xeon).", "r²SCAN single point (6 atoms, 972 k-points, spin-polarised): 62 s on 4 vCPUs (AMD EPYC).", "Together these used 23 vCPU-minutes."]}}